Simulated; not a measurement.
{"formula": "K3Ce2VS6", "space_group": "C2/m", "property": "band gap", "method": {"name": "HSE06, without phonons or spin–orbit coupling", "program": "dft", "known_error": "In our tests on 44 magnetic insulators of 3d metals, HSE06 missed the measured gap, mostly an edge of absorption, by 0.7 eV on average, and was usually too wide."}, "notes": ["The least direct gap is taken within one spin.", "HSE06 can open a false gap in a magnetic chalcogenide, pnictide or intermetallic compound of V, Cr, Fe, Co or Ni that is really a metal, or make a real gap far too wide: in one of our tests three times the measured one.", "Coordinates of k are in the reciprocal axes of the conventional cell.", "The remaining notes are on the crystal's structure and ground state.", "r²SCAN leaves the 4f electron of trivalent Ce at the Fermi level, which can make an insulator a metal. A partly filled 4f shell has several states in r²SCAN, and a calculation can end in one that is up to 0.1 eV per atom above the lowest.", "Without a U, r²SCAN+rVV10 can turn an insulating sulfide or selenide with moments into a metal, as r²SCAN did GaV₄S₈ in our tests, though most such metals had no gap in HSE06 either.", "r²SCAN+rVV10 can give a metal moments that are too large, or that the real one lacks, and can choose the wrong order."], "caution": "The crystal's structure or ground state is in some doubt; see the notes after the results.", "structure": {"cell": {"a": 6.917, "b": 12, "c": 7.63, "beta": 107.64}, "sites": [["K", "2a", 0, 0, 0], ["K", "4g", 0, 0.3311, 0], ["Ce", "4h", 0, 0.1665, 0.5], ["V", "2d", 0, 0.5, 0.5], ["S", "4i", 0.2546, 0, 0.7015], ["S", "8j", 0.2239, 0.3428, 0.7011]], "relaxed_in": "r²SCAN+rVV10", "starting_structure": "a calculated one from the Alexandria database"}, "values": {"band_gap_eV": 1.5, "gap_type": "indirect", "valence_top_at": "Γ", "conduction_bottom_at": "zone-boundary point k = (0.5, 0.5, −0.5)", "least_direct_gap_eV": 1.54, "least_direct_gap_at": "zone-boundary point k = (0.5, 0.5, −0.5)"}, "ground_state": {"method": "r²SCAN+rVV10", "program": "dft", "energy_above_hull_meV_per_atom": 59, "band_gap_eV": 0.0, "magnetic_order": "ferromagnetic", "kind_of_order_is_decided_in_this_method": false}, "notes_on_the_results": {"notes": ["Both edges belong to the majority spin.", "The structure was relaxed as a metal's, since r²SCAN+rVV10 leaves it no gap.", "The remaining notes are on the crystal's structure and ground state.", "The magnetic order is undecided, since the runs disagree on how the lowest states rank.", "The magnetic order is in doubt, since the runs that ranked the orders may have filled the orbitals differently."]}, "run_times": {"this_property": ["HSE06 single point with band energies (12 atoms, 4×4×4 k-mesh, bands at 1 k-point, spin-polarised): 14 min on 16 vCPUs (Intel Xeon)."]}}